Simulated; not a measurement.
{"material": "amorphous SiO₂/largely crystalline HfO₂ with an oxide layer of 75% Be and 25% Sc", "family": "dipole layers between amorphous silica and largely crystalline hafnia", "design": {"dopant": "Sc", "codopant": "Be", "share": 75}, "added_cations_1e14_per_cm2": {"Be": 5.44, "Sc": 1.81}, "method": "Learned potentials made this structure. NEP89 quenched the two films, and PET-MAD relaxed them, and then, with every mass set to 25 u, melted the middle of the stack at 5000 K, held it at 3200 K for 4.5 ps, cooled it to 1400 K in 9 ps and then to 100 K, and relaxed it. r²SCAN at 500 eV (PAW, Γ point, dipole correction) then relaxed it for up to 12 steps, towards 0.12 eV/Å. Atoms tagged 0 stayed where the potentials put them, and those tagged 2 moved as one body. The undoped stacks' and crystalline oxides' values were calculated beforehand in the DFT code, with the same PAW files. A threshold shift is the vacuum step of a blank, which is the same stack with a layer of HfO₂, less this stack's.", "check_against_measurements": "This method missed its check: for six elements, differences between mean shifts were 0.32 V off, where 0.25 was allowed and predicting no change gives 0.44. That supports a large change's direction, and not its size. The other quantities are unchecked. No measured shift was compared for Be. Measured with Sc alone, in other stacks: −0.05 V for a whole film of its oxide, with fixed charge taken out (Adachi et al., ECS Transactions 11(4), 157, 2007).", "limits": "There is no silicon channel, gate metal or fixed charge, and the layer was put at the interface by hand. The potentials have no explicit long-range electrostatics. PET-MAD's energies favour large dipoles more than r²SCAN's do, so it probably exaggerates differences between layers. The slab's free faces can set its gap. The melt's height is fixed by an assumed volume for each oxide, which the added thickness mostly repeats.", "note": "This is one small glass. Its step scatters from glass to glass by 0.6 to 1.2 V, depending on the layer, so only the mean of many is a prediction. A state's shares are as the DFT code divides it among the atoms, and another division would give other shares.", "zero_of_the_shifts": "The blank only adds HfO₂ to HfO₂, which should shift nothing, yet its vacuum step lies 0.26 ± 0.05 V from that of the stack with no layer, for an unknown cause. So the zero of these shifts is unsure by about that much, and those from the blank were mostly more negative than the measured ones.", "threshold_shift_of_all_cells_V": {"mean": 0.051, "standard_error": 0.065, "cells": 128, "mean_from_the_stack_with_no_layer": 0.316}, "r2SCAN": {"vacuum_step_hafnia_less_silica_eV": -1.94, "slab_gap_eV": 3.677, "highest_filled_state_shares": {"O": 0.94, "Si": 0.04, "Hf": 0.0, "Be": 0.02, "Sc": 0.0}, "lowest_empty_state_shares": {"O": 0.4, "Si": 0.0, "Hf": 0.6, "Be": 0.0, "Sc": 0.0}, "threshold_shift_V": 0.115, "largest_force_left_eV_per_angstrom": 0.114, "dopants": {"Be": {"effective_coordination_number": 3.17, "oxygen_bond_angstrom": 1.585, "share_of_its_oxygens_on_Si": 0.5, "share_of_its_oxygens_on_Hf": 0.72}, "Sc": {"effective_coordination_number": 4.54, "oxygen_bond_angstrom": 2.057, "share_of_its_oxygens_on_Si": 0.2, "share_of_its_oxygens_on_Hf": 0.9}}, "Si_O_Si_bridges": 43, "oxygens_on_one_Si": 10, "O_O_bonds": 0}, "structure_from_the_learned_potentials": {"cell_angstrom": [10.5, 10.5, 28.0], "elements": "O Si O O O O O O Si Si O O O Si O O O Si O O Si O O O Si Si O Si Si Si Si O O O O O O Si Si O Si O Si O O O O O Si Si O O O Si O O O Si O O Si O Si O O Si Si O O O O O Hf O O O Hf O O O O O O O O O Hf O Hf O O O O O O O Hf O O O O O Hf O Hf O O O Hf O Hf Hf Hf O O O Hf O Hf Hf O O O Hf Hf O Hf O Hf O O Hf O O O Hf O Hf Hf Hf O Hf O O O O O O Be Be O O Be O Sc Be Be O O Sc Be", "tags": "11000011000111110101000110110001100010001001010111000100100101010110100021211122221122221212212211122111121222221212111121122122212211111212211111111111111111111", "positions_angstrom": [[4.537, 9.345, 14.829], [0.822, 1.094, 9.432], [7.84, 9.416, 5.772], [8.157, 5.403, 7.561], [1.144, 0.239, 6.018], [3.814, 4.537, 5.759], [6.808, 8.4, 10.083], [6.894, 0.794, 9.757], [5.002, 1.686, 6.294], [2.759, 5.348, 6.722], [5.724, 2.92, 5.548], [4.99, 4.12, 12.534], [4.788, 9.91, 10.394], [4.816, 9.302, 11.895], [7.404, 6.347, 11.589], [5.032, 7.685, 11.848], [7.448, 3.324, 9.07], [8.842, 5.576, 11.444], [1.737, 1.59, 8.141], [1.524, 0.929, 12.882], [8.158, 5.497, 5.934], [0.932, 2.723, 5.82], [3.029, 6.828, 6.14], [9.187, 5.08, 9.941], [9.88, 8.303, 11.848], [9.995, 9.21, 8.824], [9.766, 8.62, 10.279], [1.437, 2.459, 11.992], [6.322, 9.556, 6.338], [4.019, 7.942, 6.756], [8.679, 4.283, 8.611], [5.47, 5.881, 10.026], [9.919, 6.696, 11.975], [1.177, 5.092, 6.62], [6.14, 9.698, 7.956], [0.122, 8.522, 5.776], [0.788, 3.364, 13.168], [4.744, 5.787, 8.618], [5.435, 4.437, 6.003], [9.903, 0.354, 8.874], [6.182, 7.084, 10.848], [5.652, 0.36, 5.678], [0.051, 3.935, 6.398], [3.201, 4.499, 14.508], [9.838, 3.474, 7.793], [5.166, 2.784, 10.262], [8.956, 8.503, 7.812], [1.687, 10.498, 10.383], [1.813, 10.085, 11.938], [6.219, 2.241, 9.244], [4.578, 7.365, 8.192], [5.369, 8.294, 5.924], [9.338, 4.465, 5.444], [7.332, 9.155, 13.566], [8.583, 6.984, 5.533], [2.973, 9.179, 6.665], [0.524, 2.195, 10.627], [1.333, 9.26, 6.622], [5.412, 1.902, 7.839], [2.906, 2.809, 11.622], [9.041, 8.372, 6.19], [6.126, 9.888, 12.683], [1.845, 1.586, 6.521], [8.666, 8.992, 12.656], [5.596, 4.886, 7.565], [4.788, 4.193, 14.095], [6.198, 9.844, 9.54], [3.397, 1.702, 6.111], [0.789, 8.924, 12.366], [3.217, 5.222, 8.304], [0.969, 8.95, 8.179], [6.674, 5.241, 5.304], [6.45, 7.755, 22.27], [8.873, 4.159, 17.29], [10.406, 6.016, 22.643], [9.143, 2.477, 19.068], [5.207, 0.713, 18.462], [6.544, 2.849, 18.266], [2.348, 9.512, 22.69], [5.153, 9.504, 22.639], [2.666, 4.257, 20.866], [10.447, 4.268, 20.68], [3.558, 0.767, 17.183], [5.616, 5.586, 14.604], [2.348, 6.007, 22.684], [7.922, 0.758, 20.879], [6.448, 0.755, 22.266], [7.594, 9.509, 22.696], [10.45, 4.14, 18.555], [10.453, 0.759, 20.683], [7.588, 10.042, 14.88], [10.398, 2.52, 22.634], [2.672, 0.757, 20.875], [8.817, 4.402, 12.514], [5.203, 7.749, 20.681], [7.925, 7.762, 20.885], [2.76, 9.305, 17.08], [5.403, 2.88, 14.842], [8.283, 5.637, 15.024], [5.196, 4.254, 20.673], [2.342, 2.511, 22.685], [1.988, 2.265, 15.316], [10.298, 0.722, 18.526], [9.136, 7.924, 17.02], [2.746, 2.69, 17.2], [10.455, 7.773, 20.69], [9.138, 0.571, 16.995], [7.919, 4.263, 20.873], [3.786, 6.006, 21.156], [7.589, 2.509, 22.685], [9.037, 6.012, 21.169], [1.199, 4.261, 22.263], [2.344, 5.822, 16.082], [5.202, 0.751, 20.678], [9.637, 6.061, 18.906], [5.151, 6.0, 22.635], [5.42, 7.657, 18.564], [6.354, 0.634, 16.833], [0.005, 7.914, 18.462], [5.196, 4.36, 18.554], [5.147, 2.507, 22.632], [1.597, 4.632, 17.642], [6.579, 7.787, 16.689], [1.204, 7.762, 22.273], [1.199, 0.761, 22.268], [1.491, 7.424, 17.168], [3.788, 9.508, 21.162], [7.594, 6.005, 22.694], [9.032, 2.512, 21.16], [6.823, 7.669, 13.998], [10.404, 9.52, 22.654], [3.783, 2.508, 21.155], [4.017, 2.541, 18.97], [3.007, 7.345, 14.773], [3.988, 9.45, 18.919], [9.496, 4.141, 14.335], [3.943, 4.385, 16.964], [6.444, 4.256, 22.261], [7.779, 9.593, 17.077], [9.041, 9.512, 21.174], [2.673, 7.76, 20.878], [5.072, 7.564, 15.255], [9.223, 9.483, 19.068], [6.59, 5.862, 18.34], [6.511, 9.475, 18.691], [1.094, 2.271, 18.263], [1.182, 9.733, 18.232], [0.815, 4.86, 15.171], [4.375, 3.256, 11.448], [7.07, 6.125, 14.226], [4.061, 7.634, 17.056], [3.282, 9.542, 12.502], [8.026, 3.055, 18.067], [4.138, 6.062, 19.143], [8.148, 6.139, 17.054], [3.072, 8.965, 14.381], [1.804, 3.7, 14.418], [8.498, 2.59, 14.828], [2.076, 9.957, 15.174], [6.852, 1.596, 15.122], [1.861, 0.89, 14.616]]}, "structure_after_r2SCAN": {"cell_angstrom": [10.5, 10.5, 28.0], "elements": "O Si O O O O O O Si Si O O O Si O O O Si O O Si O O O Si Si O Si Si Si Si O O O O O O Si Si O Si O Si O O O O O Si Si O O O Si O O O Si O O Si O Si O O Si Si O O O O O Hf O O O Hf O O O O O O O O O Hf O Hf O O O O O O O Hf O O O O O Hf O Hf O O O Hf O Hf Hf Hf O O O Hf O Hf Hf O O O Hf Hf O Hf O Hf O O Hf O O O Hf O Hf Hf Hf O Hf O O O O O O Be Be O O Be O Sc Be Be O O Sc Be", "tags": "11000011000111110101000110110001100010001001010111000100100101010110100021211122221122221212212211122111121222221212111121122122212211111212211111111111111111111", "positions_angstrom": [[4.55, 9.441, 14.698], [0.809, 1.105, 9.41], [7.84, 9.416, 5.772], [8.157, 5.403, 7.561], [1.144, 0.239, 6.018], [3.814, 4.537, 5.759], [6.791, 8.414, 10.091], [6.896, 0.797, 9.757], [5.002, 1.686, 6.294], [2.759, 5.348, 6.722], [5.724, 2.92, 5.548], [4.946, 4.24, 12.403], [4.751, 9.923, 10.332], [4.794, 9.349, 11.842], [7.376, 6.366, 11.604], [4.996, 7.727, 11.831], [7.448, 3.324, 9.07], [8.811, 5.588, 11.42], [1.737, 1.59, 8.141], [1.469, 0.97, 12.818], [8.158, 5.497, 5.934], [0.932, 2.723, 5.82], [3.029, 6.828, 6.14], [9.174, 5.125, 9.916], [9.887, 8.296, 11.824], [9.995, 9.21, 8.824], [9.783, 8.57, 10.253], [1.413, 2.495, 11.925], [6.322, 9.556, 6.338], [4.019, 7.942, 6.756], [8.679, 4.283, 8.611], [5.462, 5.894, 10.026], [9.886, 6.69, 12.001], [1.177, 5.092, 6.62], [6.14, 9.698, 7.956], [0.122, 8.522, 5.776], [0.751, 3.425, 13.067], [4.744, 5.787, 8.618], [5.435, 4.437, 6.003], [9.903, 0.354, 8.874], [6.155, 7.101, 10.85], [5.652, 0.36, 5.678], [0.051, 3.935, 6.398], [3.151, 4.594, 14.361], [9.838, 3.474, 7.793], [5.162, 2.783, 10.244], [8.956, 8.503, 7.812], [1.664, 10.508, 10.354], [1.782, 10.113, 11.906], [6.221, 2.239, 9.237], [4.578, 7.365, 8.192], [5.369, 8.294, 5.924], [9.338, 4.465, 5.444], [7.336, 9.224, 13.451], [8.583, 6.984, 5.533], [2.973, 9.179, 6.665], [0.505, 2.23, 10.569], [1.333, 9.26, 6.622], [5.412, 1.902, 7.839], [2.898, 2.802, 11.586], [9.041, 8.372, 6.19], [6.13, 9.96, 12.574], [1.845, 1.586, 6.521], [8.68, 9.049, 12.574], [5.596, 4.886, 7.565], [4.742, 4.291, 13.965], [6.19, 9.855, 9.53], [3.397, 1.702, 6.111], [0.794, 8.926, 12.34], [3.217, 5.222, 8.304], [0.969, 8.95, 8.179], [6.674, 5.241, 5.304], [6.426, 7.866, 22.087], [8.834, 4.254, 17.104], [10.383, 6.128, 22.46], [9.101, 2.578, 18.884], [5.207, 0.846, 18.28], [6.51, 2.936, 18.117], [2.325, 9.624, 22.507], [5.13, 9.615, 22.456], [2.643, 4.368, 20.683], [10.424, 4.38, 20.497], [3.556, 0.884, 17.029], [5.585, 5.669, 14.474], [2.325, 6.118, 22.501], [7.899, 0.87, 20.696], [6.425, 0.867, 22.083], [7.571, 9.62, 22.513], [10.41, 4.246, 18.373], [10.43, 0.871, 20.5], [7.592, 10.121, 14.751], [10.375, 2.631, 22.451], [2.649, 0.869, 20.692], [8.753, 4.361, 12.424], [5.18, 7.861, 20.498], [7.902, 7.874, 20.702], [2.751, 9.399, 16.945], [5.329, 2.96, 14.699], [8.253, 5.718, 14.852], [5.172, 4.366, 20.49], [2.319, 2.623, 22.502], [1.945, 2.358, 15.188], [10.28, 0.83, 18.346], [9.136, 8.028, 16.828], [2.72, 2.797, 17.047], [10.432, 7.885, 20.507], [9.158, 0.66, 16.802], [7.896, 4.375, 20.69], [3.763, 6.118, 20.974], [7.566, 2.62, 22.502], [9.014, 6.124, 20.986], [1.175, 4.372, 22.08], [2.313, 5.914, 15.922], [5.178, 0.862, 20.495], [9.602, 6.171, 18.721], [5.128, 6.111, 22.452], [5.411, 7.772, 18.397], [6.363, 0.756, 16.664], [-0.017, 8.022, 18.274], [5.165, 4.476, 18.381], [5.124, 2.619, 22.449], [1.566, 4.745, 17.493], [6.577, 7.894, 16.543], [1.181, 7.874, 22.09], [1.176, 0.872, 22.085], [1.492, 7.539, 17.017], [3.765, 9.619, 20.979], [7.571, 6.117, 22.511], [9.009, 2.624, 20.977], [6.812, 7.752, 13.882], [10.381, 9.632, 22.471], [3.76, 2.62, 20.972], [3.982, 2.668, 18.805], [2.997, 7.452, 14.629], [3.969, 9.558, 18.754], [9.458, 4.181, 14.238], [3.911, 4.496, 16.797], [6.421, 4.368, 22.078], [7.782, 9.702, 16.917], [9.018, 9.624, 20.991], [2.65, 7.871, 20.695], [5.054, 7.652, 15.116], [9.192, 9.59, 18.882], [6.564, 5.959, 18.161], [6.489, 9.602, 18.522], [1.056, 2.39, 18.093], [1.159, 9.841, 18.068], [0.773, 4.955, 15.042], [4.343, 3.297, 11.382], [7.036, 6.202, 14.06], [4.055, 7.738, 16.908], [3.263, 9.602, 12.456], [7.993, 3.145, 17.883], [4.115, 6.174, 18.967], [8.12, 6.25, 16.867], [3.074, 9.06, 14.257], [1.758, 3.788, 14.301], [8.438, 2.646, 14.728], [2.084, 10.052, 15.051], [6.785, 1.658, 14.916], [1.825, 0.974, 14.503]]}, "run_times": ["melt and quench of 2 cells with the learned potential PET-MAD, 64 runs (161 atoms): 1,920 to 4,810 s each on 4 vCPUs (AMD EPYC, Intel Xeon).", "r²SCAN relaxation, 128 runs (161 atoms): 111 to 1,269 s each on 16 vCPUs (AMD EPYC, Intel Xeon).", "HSE06 single point, 4 runs (161 atoms): 605 to 812 s each on 16 vCPUs (AMD EPYC, Intel Xeon)."]}